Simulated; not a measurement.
{"formula": "HfIrAl", "space_group": "Cmcm", "property": "orbital make-up of the electronic states", "method": {"name": "r²SCAN, with Löwdin's projections of the states", "program": "our DFT code", "known_error": "In our tests on 61 crystals, our DFT code and VASP agreed within 0.05 eV on a centre and 1 point on a share nine times in ten, but another choice of orbitals often changes a share by 10 to 60% of itself, and typically moves a centre by 0.1 eV, or by 0.3 for an early metal's d and 0.7 for a metal's p."}, "notes": ["Our DFT code projects the states on free atoms' orbitals, made orthogonal by Löwdin's method, and our own script averages over energy, so counts and shares are approximate.", "A shell's centre is the mean energy of the middle 80% of its filled states, over all its element's atoms, and its marks are the means around their 10% and 90% points. Its count includes its share of the bonds, so a formally empty shell has one too.", "Energies are from the Fermi level, and states are counted down to −12 eV, or −17 for Hf 5d and Al 3p. A shell may have gaps between its marks, so its centre is a mean and needn't be a level. Weight in a distant band can pull a mark far out, and the centre too.", "Densities of states are of both spins, and are converged to about 5%, except beside narrow peaks and in dips. Those at the Fermi level are averaged over about 0.1 eV, so beside a steep edge they take in its tail.", "The rest of the states lies in shells that aren't named, such as most elements' outer s, or in no orbital, as between the atoms. Most metals' empty p shells aren't projected on, so their neighbours' counts and shares take in part of that weight.", "These states are calculated without spin–orbit coupling, which would split Hf 5d and Ir 5d."], "caution": "The crystal's structure or ground state is in some doubt; see the notes after the results.", "values": {"filled_shells": {"Hf 5d": {"electrons_per_atom": 2.9, "centre_eV": -2.92, "lower_mark_eV": -5.8, "upper_mark_eV": -0.7}, "Ir 5d": {"electrons_per_atom": 8.0, "centre_eV": -3.47, "lower_mark_eV": -5.2, "upper_mark_eV": -1.8}, "Al 3p": {"electrons_per_atom": 2.4, "centre_eV": -3.95, "lower_mark_eV": -7.5, "upper_mark_eV": -0.6}}, "states_at_the_fermi_level_per_eV_per_atom": 0.42, "mean_states_per_eV_per_atom_in_ranges_from_the_fermi_level": {"−1.5 to 0 eV": 0.46, "−0.3 to 0 eV": 0.38, "0 to 0.3 eV": 0.53, "0 to 1.5 eV": 0.48}, "shares_at_the_fermi_level_percent": {"Hf 5d": 40, "Al 3p": 25, "Ir 5d": 24, "the rest": 11}, "states_at_the_fermi_level_per_eV_per_atom_of_its_element": {"Hf 5d": 0.5, "Ir 5d": 0.3, "Al 3p": 0.32}}, "structure": {"cell": {"a": 4.173, "b": 9.372, "c": 5.214}, "sites": [["Hf", "4c", 0, 0.2899, 0.25], ["Ir", "4c", 0, 0.5957, 0.25], ["Al", "4a", 0, 0, 0]], "relaxed_in": "r²SCAN", "starting_structure": "a calculated one from the Alexandria database"}, "ground_state": {"method": "r²SCAN", "program": "our DFT code", "energy_above_hull_meV_per_atom": 15, "magnetic_order": "none"}, "notes_on_the_results": {"notes": ["Within 1.5 eV of the Fermi level the density of states, per eV and atom and averaged over about 0.1 eV, is highest (0.96) at the upper end of that range. Within 1.5 eV of the Fermi level it is lowest (0.36) at +0.70 eV.", "The remaining notes are on the crystal's structure and ground state.", "The crystal lies 15 meV per atom above another structure of this formula, one from OQMD in space group Pnma."]}, "run_times": {"this_property": ["Our DFT code, r²SCAN single point with density of states (6 atoms, 567 k-points, 3,757-point k-mesh for the density of states): 26 s on 16 vCPUs (Intel Xeon)."]}}